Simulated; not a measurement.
{"formula": "Y2VO5", "space_group": "C2/c", "property": "orbital make-up of the electronic states", "method": {"name": "r²SCAN+U (U = 1 eV on V), with Löwdin's projections of the states", "program": "our DFT code", "known_error": "In our tests on eleven compounds of Cr to Ni, VASP's U, which acts on other orbitals than our DFT code's, gave the d states 1 to 9 points more of the valence edge, in one made the lowest empty state another band's, and moved the d states' centre up by up to 0.4 eV and the anion's p down by up to 0.6 in the five where those were compared, while another choice of orbitals often changes a share by 10 to 60% of itself."}, "notes": ["Our DFT code projects the states on free atoms' orbitals, made orthogonal by Löwdin's method, and our own script averages over energy, so counts and shares are approximate.", "A shell's centre is the mean energy of the middle 80% of its filled states, over all its element's atoms, and its marks are the means around their 10% and 90% points. Its count includes its share of the bonds, so a formally empty shell has one too.", "What a shell has below the lowest energy that is counted, as in the 2s bands of N, O and F, is left out, so its count can be short.", "Energies are from the valence-band top, and states are counted down to −12 eV. A shell may have gaps between its marks, so its centre is a mean and needn't be a level. Weight in a distant band can pull a mark far out, and the centre too.", "The U lowers the filled states of the shell that it acts on and raises the empty ones, so these figures depend on its size.", "The shares of the highest filled and the lowest empty state are means over any states that are degenerate with them. Those within 0.3 eV can differ, since a flatter band nearby can outweigh that state.", "The rest of the states lies in shells that aren't named, such as most elements' outer s, or in no orbital, as between the atoms. Most metals' empty p shells aren't projected on, so their neighbours' counts and shares take in part of that weight.", "The d shell of Y is wide enough to take in part of the neighbours' states, so its weight in the filled states can be too high.", "The remaining notes are on the crystal's structure and ground state.", "r²SCAN+U can choose the wrong magnetic order, or give one to a crystal that really has none.", "A U can give moments to a compound with one d electron that really has none, as it does the metal SrVO₃, and VO₂, whose ions really pair."], "caution": "The crystal's structure or ground state is in some doubt; see the notes after the results.", "values": {"filled_shells": {"Y 4d": {"electrons_per_atom": 1.1, "centre_eV": -4.74, "lower_mark_eV": -5.9, "upper_mark_eV": -3.2}, "V 3d": {"electrons_per_atom": 3.0, "centre_eV": -4.35, "lower_mark_eV": -6.0, "upper_mark_eV": -0.1}, "O 2p": {"electrons_per_atom": 4.9, "centre_eV": -4.34, "lower_mark_eV": -5.8, "upper_mark_eV": -3.0}}, "shares_within_0.3_eV_of_the_valence_band_top_percent": {"V 3d": 65, "O 2p": 29, "Y 4d": 4, "the rest": 3}, "shares_within_0.3_eV_of_the_conduction_band_bottom_percent": {"V 3d": 73, "O 2p": 20, "Y 4d": 5, "the rest": 2}, "shares_of_the_highest_filled_state_percent": {"V 3d": 62, "O 2p": 34, "Y 4d": 2, "the rest": 2}, "shares_of_the_lowest_empty_state_percent": {"V 3d": 72, "O 2p": 19, "Y 4d": 8, "the rest": 2}, "other_spins_edge_below_the_valence_band_top_eV": 2.52, "other_spins_edge_above_the_conduction_band_bottom_eV": 0.69, "top_and_bottom_have_opposite_spins": false}, "structure": {"cell": {"a": 15.082, "b": 6.828, "c": 10.26, "beta": 121.75}, "sites": [["Y", "8f", 0.0326, 0.2396, 0.4557], ["Y", "8f", 0.1339, 0.1417, 0.8328], ["V", "8f", 0.1856, 0.4038, 0.3102], ["O", "8f", 0.0202, 0.1036, 0.903], ["O", "8f", 0.078, 0.515, 0.1473], ["O", "8f", 0.1115, 0.191, 0.3084], ["O", "8f", 0.194, 0.1596, 0.6674], ["O", "8f", 0.2064, 0.4298, 0.9576]], "relaxed_in": "r²SCAN+U (U = 1 eV on V)", "starting_structure": "a calculated one from the Materials Project"}, "ground_state": {"method": "r²SCAN+U", "program": "our DFT code", "energy_above_hull_meV_per_atom": 68, "magnetic_order": "ferromagnetic", "kind_of_order_is_decided_in_this_method": false}, "notes_on_the_results": {"notes": ["The remaining notes are on the crystal's structure and ground state.", "The magnetic order is undecided, since the lowest states are too close to rank with confidence.", "The gap depends on the order: in r²SCAN+U and on the same k-points, another state, with opposed spins and no net moment, has a gap that is 0.10 eV wider.", "The electrons with a U may settle in several states, and this is the lowest that a search found in this cell."]}, "run_times": {"this_property": ["Our DFT code, r²SCAN+U single point with density of states (32 atoms, 5×5×5 k-mesh, 10×10×10 k-mesh for the density of states, spin-polarised): 5.5 min on 16 vCPUs (AMD EPYC)."]}}